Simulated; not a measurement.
{"formula": "P2N7H12Cl", "space_group": "P-1", "property": "spin–orbit splittings at the band edges", "method": {"name": "r²SCAN with spin–orbit coupling", "program": "dft", "known_error": "In our tests on 11 semiconductors with no atom heavier than tellurium, r²SCAN's split-off energies were typically 5% under the measured ones (in Carrier and Wei, arXiv:cond-mat/0403409), while its gaps are usually too narrow, and its spin splittings have had only one test against measurement (Sakano et al., arXiv:1205.3005)."}, "notes": ["The bands, and so the gap, were made self-consistent with spin–orbit coupling, with no atom moved.", "The crystal has an inversion, which with time reversal keeps every level twofold, so no band's spins are split.", "The remaining notes are on the crystal's structure and ground state.", "In a crystal of molecules, the gap in r²SCAN+rVV10 was typically 35 to 45% narrower than by G₀W₀ in our tests."], "structure": {"cell": {"a": 5.701, "b": 7.242, "c": 10.719, "alpha": 108.41, "beta": 103.99, "gamma": 90.6}, "sites": [["P", "2i", 0.0958, 0.3519, 0.1934], ["P", "2i", 0.2794, 0.6948, 0.4333], ["N", "2i", 0.1378, 0.4848, 0.3491], ["N", "2i", 0.1612, 0.1263, 0.1595], ["N", "2i", 0.177, 0.851, 0.3565], ["N", "2i", 0.198, 0.6784, 0.8695], ["N", "2i", 0.2596, 0.7284, 0.5879], ["N", "2i", 0.271, 0.4443, 0.1232], ["N", "2i", 0.4261, 0.2621, 0.5452], ["H", "2i", 0.0033, 0.1613, 0.6908], ["H", "2i", 0.0371, 0.0255, 0.1598], ["H", "2i", 0.121, 0.652, 0.6005], ["H", "2i", 0.2534, 0.9915, 0.4021], ["H", "2i", 0.2772, 0.7721, 0.9638], ["H", "2i", 0.2737, 0.3675, 0.0257], ["H", "2i", 0.3025, 0.5717, 0.8355], ["H", "2i", 0.309, 0.8627, 0.66], ["H", "2i", 0.2921, 0.5914, 0.145], ["H", "2i", 0.3341, 0.0895, 0.172], ["H", "2i", 0.3183, 0.3382, 0.4924], ["H", "2i", 0.377, 0.2576, 0.6296], ["Cl", "2i", 0.3631, 0.1601, 0.8302]], "relaxed_in": "r²SCAN+rVV10", "starting_structure": "a calculated one from the Materials Project"}, "values": {"r²SCAN_gap_without_the_coupling_eV": 5.38, "r²SCAN_gap_with_the_coupling_eV": 5.38, "valence_top_at": "Γ", "conduction_bottom_at": "Γ", "valence_spin_splitting_meV": 0, "valence_spin_splitting_coefficient_α_eV_Å": 0, "conduction_spin_splitting_meV": 0, "conduction_spin_splitting_coefficient_α_eV_Å": 0}, "ground_state": {"method": "r²SCAN+rVV10", "program": "dft", "energy_above_hull_meV_per_atom": 11, "magnetic_order": "none"}, "notes_on_the_results": {"notes": ["Without the coupling, neither edge is a threefold level that lies clear of the other bands, so no split-off energy is given."]}, "run_times": {"this_property": ["r²SCAN single point, 2 runs (44 atoms): 7 s (30 k-points) and 16 s (120 k-points) on 16 vCPUs (AMD EPYC).", "r²SCAN single point with band energies, 2 runs (44 atoms, 30 k-points): 7 s (bands at 8 k-points) and 19 s (bands at 104 k-points) on 16 vCPUs (AMD EPYC).", "r²SCAN+SOC single point with band energies (44 atoms, 30 k-points, with a search for the band edges over many further k-points): 26 s on 16 vCPUs (AMD EPYC).", "Together these used 20 vCPU-minutes."]}}